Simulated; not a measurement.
{"material": "amorphous Al₀.₈La₀.₂O₁.₅ on Ge", "family": "amorphous insulators on silicon, germanium and other cubic channels", "design": {"channel": "Ge", "host": "Al", "guest": "La", "share": 0.2, "nitrogen": 0}, "what": "one cell of amorphous Al₀.₈La₀.₂O₁.₅", "formula": "Al37La9O69", "method": "Quenched from the melt with the learned potential PET-MAD, which also gave the vibrations, and relaxed with its cell in r²SCAN (our DFT code). The gap with vibrations is from one snapshot, so its difference from the gap at rest is noisy. A gap is at Γ. It passes over one filled level for every 20 anions, and up to as many empty ones that are spread over fewer than ten atoms. Our DFT code is version 0.2.0, and VASP is version 6.6.1, in our patched build r10. PET-MAD gives forces in two ways, as the gradient of its energy and by a quicker direct prediction, which needn't agree with it. This cell was quenched with the gradient, and the glasses in the method's own check against measurements with the direct forces. The optical permittivity is from r²SCAN in VASP.", "check_against_measurements": {"summary": "This method failed its check, against internal photoemission from one group on 12 channels and photoemission from seven groups on silicon. Between channels, a change in the insulator's conduction edge over the channel's valence edge was 0.68 eV off (root mean square), where 0.5 was allowed and predicting no change gives 0.70. A change of insulator was 0.69 eV off for electrons, against 0.64, and 0.87 for holes, against 0.92. Without silica, both were about twice as far off as predicting no change. Against internal photoemission, the conduction edges of insulators other than silica lay 0.5 eV too low on silicon, on average, and 0.5 eV too high on germanium. Barriers for holes were 0.7 eV too high on average, and Al₂O₃'s and HfO₂'s on silicon 0.9 to 2.3 eV too high. Nine of the alloy channels weren't compared, SiGe among them. The channel's gap, which the barrier for electrons subtracts, is unchecked, as are the density, the permittivity and the bonds.", "properties": {}}, "caveats": ["By our own rule, a cell is partly crystallised if its cations' strongest Bragg peak is over half a perfect crystal's. Glassy ones have 0.15 to 0.4 of it, and some lie between.", "The hybrid's gaps of these glasses can miss those of real films by about 2 eV either way. Silica's is 9.9 eV against a measured 8.9 (Afanas'ev and Stesmans, 2000)."], "quench_ps": 13.8, "partly_crystallised": false, "density_g_cm3": 3.81, "optical_permittivity_zz": 2.961, "gap_ev": {"r2scan": 4.172, "hse06": 5.242, "dielectric_dependent_pbe0": 6.819, "dielectric_dependent_pbe0_with_vibrations": 6.611}, "cations": {"Al": {"anions_around": 4.351, "median_bond_angstrom": 1.795}, "La": {"anions_around": 7.333, "median_bond_angstrom": 2.524}}, "largest_force_left_ev_angstrom": 0.049, "structure_from_learned_potential": {"lattice_angstrom": [[11.375, 0.0, 0.0], [0.0, 11.375, 0.0], [0.0, 0.0, 11.375]], "sites_fractional": [["La", 0.5064, 0.0833, 0.5557], ["Al", 0.8506, 0.1287, 0.1549], ["Al", 0.8371, 0.4412, 0.9219], ["Al", 0.8493, 0.5353, 0.4119], ["Al", 0.72, 0.9271, 0.8408], ["O", 0.5758, 0.0711, 0.1357], ["O", 0.5583, 0.4161, 0.4451], ["O", 0.4531, 0.8987, 0.1889], ["Al", 0.9621, 0.7716, 0.5059], ["La", 0.6012, 0.2113, 0.9959], ["O", 0.393, 0.1854, 0.9663], ["O", 0.2215, 0.9525, 0.3167], ["Al", 0.5314, 0.9509, 0.0402], ["O", 0.0101, 0.2334, 0.9147], ["O", 0.4759, 0.5026, 0.2713], ["O", 0.303, 0.715, 0.3954], ["O", 0.61, 0.0074, 0.9136], ["O", 0.4213, 0.2541, 0.6323], ["O", 0.2711, 0.1013, 0.528], ["Al", 0.8875, 0.8841, 0.2604], ["O", 0.2689, 0.4261, 0.6077], ["Al", 0.5328, 0.4818, 0.1273], ["Al", 0.685, 0.3345, 0.4815], ["Al", 0.1362, 0.2258, 0.8201], ["O", 0.8194, 0.2614, 0.2365], ["O", 0.8271, 0.7555, 0.1908], ["La", 0.994, 0.6266, 0.1246], ["O", 0.3613, 0.5266, 0.7951], ["O", 0.8054, 0.5838, 0.9731], ["Al", 0.0358, 0.2869, 0.0858], ["O", 0.0036, 0.1437, 0.1407], ["Al", 0.2807, 0.6171, 0.2695], ["Al", 0.7642, 0.0742, 0.4144], ["O", 0.3978, 0.0166, 0.7374], ["O", 0.8021, 0.1391, 0.0106], ["O", 0.4725, 0.8715, 0.5344], ["O", 0.8176, 0.023, 0.2593], ["Al", 0.112, 0.0514, 0.2115], ["O", 0.1747, 0.1722, 0.2962], ["Al", 0.6793, 0.6901, 0.9787], ["O", 0.6347, 0.9744, 0.3758], ["Al", 0.8785, 0.9823, 0.6513], ["O", 0.8379, 0.0264, 0.7998], ["Al", 0.1587, 0.3302, 0.3417], ["Al", 0.2732, 0.2679, 0.5748], ["O", 0.8781, 0.4799, 0.7763], ["O", 0.4296, 0.0903, 0.3543], ["O", 0.6621, 0.1908, 0.4465], ["O", 0.1034, 0.8242, 0.4912], ["Al", 0.9301, 0.2859, 0.3597], ["Al", 0.7204, 0.6578, 0.2487], ["O", 0.3033, 0.3002, 0.4179], ["O", 0.6554, 0.3871, 0.1055], ["O", 0.0129, 0.0441, 0.6162], ["O", 0.1989, 0.0855, 0.8417], ["O", 0.0568, 0.3061, 0.4612], ["Al", 0.5282, 0.0109, 0.272], ["La", 0.67, 0.8194, 0.5084], ["O", 0.7675, 0.3077, 0.865], ["O", 0.2499, 0.4649, 0.2877], ["O", 0.901, 0.2344, 0.6927], ["O", 0.7619, 0.0042, 0.5564], ["O", 0.5636, 0.6344, 0.8847], ["O", 0.6867, 0.3713, 0.6326], ["O", 0.3716, 0.6813, 0.1599], ["La", 0.2561, 0.8549, 0.09], ["O", 0.5807, 0.7195, 0.3086], ["O", 0.1707, 0.5381, 0.0195], ["Al", 0.8107, 0.3538, 0.7157], ["Al", 0.3103, 0.1949, 0.1022], ["Al", 0.3476, 0.0684, 0.8747], ["O", 0.8676, 0.8377, 0.4053], ["O", 0.0602, 0.7375, 0.9602], ["O", 0.4142, 0.4716, 0.0199], ["O", 0.8279, 0.3864, 0.4359], ["O", 0.235, 0.0583, 0.1095], ["O", 0.9099, 0.8244, 0.6468], ["Al", 0.0044, 0.197, 0.5737], ["Al", 0.4208, 0.5932, 0.9176], ["Al", 0.3829, 0.745, 0.5254], ["Al", 0.5089, 0.7508, 0.1751], ["O", 0.5852, 0.805, 0.045], ["O", 0.6498, 0.8666, 0.7157], ["O", 0.4881, 0.6282, 0.5255], ["La", 0.4813, 0.4426, 0.6471], ["O", 0.0296, 0.9152, 0.2058], ["O", 0.4075, 0.2853, 0.1855], ["O", 0.7741, 0.7958, 0.9036], ["O", 0.3923, 0.9431, 0.9604], ["O", 0.1232, 0.59, 0.7773], ["O", 0.9023, 0.1562, 0.4405], ["O", 0.305, 0.7748, 0.6554], ["Al", 0.5555, 0.5693, 0.3976], ["Al", 0.1759, 0.6487, 0.9088], ["Al", 0.3869, 0.3751, 0.3098], ["Al", 0.2226, 0.4771, 0.7413], ["O", 0.3169, 0.7118, 0.9259], ["O", 0.1488, 0.7058, 0.2425], ["O", 0.1392, 0.2348, 0.6638], ["O", 0.2135, 0.3615, 0.8511], ["O", 0.8313, 0.5288, 0.2452], ["O", 0.7122, 0.6036, 0.4093], ["O", 0.6232, 0.6132, 0.1237], ["Al", 0.178, 0.8107, 0.3614], ["Al", 0.2595, 0.4151, 0.9934], ["O", 0.9448, 0.62, 0.4889], ["O", 0.0303, 0.354, 0.2452], ["Al", 0.8715, 0.1714, 0.8686], ["La", 0.4614, 0.8273, 0.778], ["Al", 0.7988, 0.3958, 0.1661], ["Al", 0.2803, 0.0891, 0.3753], ["La", 0.1948, 0.9608, 0.6502], ["La", 0.9217, 0.6846, 0.7999], ["O", 0.9131, 0.3956, 0.0528], ["O", 0.1941, 0.2995, 0.0728]]}, "structure_after_r2scan": {"lattice_angstrom": [[11.23, -0.258, -0.008], [-0.258, 11.394, -0.284], [-0.008, -0.284, 11.431]], "sites_fractional": [["La", 0.5032, 0.085, 0.5539], ["Al", 0.8413, 0.1258, 0.1505], ["Al", 0.8386, 0.4411, 0.9228], ["Al", 0.8471, 0.5387, 0.4092], ["Al", 0.7276, 0.9176, 0.8409], ["O", 0.5838, 0.0712, 0.1359], ["O", 0.5435, 0.4121, 0.4381], ["O", 0.459, 0.896, 0.1865], ["Al", 0.9614, 0.7787, 0.505], ["La", 0.6012, 0.2053, 0.9927], ["O", 0.3915, 0.191, 0.9668], ["O", 0.2389, 0.9357, 0.3167], ["Al", 0.5346, 0.944, 0.0418], ["O", 0.0095, 0.2371, 0.9115], ["O", 0.4741, 0.5098, 0.2731], ["O", 0.3035, 0.7053, 0.4024], ["O", 0.6124, 0.9907, 0.9129], ["O", 0.4282, 0.2605, 0.6355], ["O", 0.2771, 0.0974, 0.5266], ["Al", 0.8887, 0.8866, 0.2581], ["O", 0.2768, 0.4253, 0.6078], ["Al", 0.5254, 0.4703, 0.1302], ["Al", 0.6759, 0.3379, 0.4757], ["Al", 0.1348, 0.2245, 0.8157], ["O", 0.8152, 0.2601, 0.2327], ["O", 0.8245, 0.7553, 0.1871], ["La", 0.9896, 0.6345, 0.1171], ["O", 0.3585, 0.532, 0.7994], ["O", 0.8111, 0.5846, 0.9757], ["Al", 0.034, 0.2899, 0.0852], ["O", 0.9966, 0.1442, 0.1272], ["Al", 0.2798, 0.6085, 0.2724], ["Al", 0.7607, 0.0752, 0.4147], ["O", 0.3966, 0.0194, 0.7438], ["O", 0.7978, 0.1416, 0.0061], ["O", 0.4695, 0.8731, 0.5401], ["O", 0.8173, 0.0212, 0.2546], ["Al", 0.1007, 0.0606, 0.1967], ["O", 0.159, 0.1594, 0.309], ["Al", 0.6847, 0.6872, 0.9791], ["O", 0.631, 0.9745, 0.375], ["Al", 0.8773, 0.9868, 0.6487], ["O", 0.8389, 0.0274, 0.798], ["Al", 0.1594, 0.3275, 0.3479], ["Al", 0.2798, 0.2668, 0.5748], ["O", 0.8775, 0.4789, 0.7787], ["O", 0.4297, 0.0965, 0.3491], ["O", 0.6592, 0.1912, 0.4441], ["O", 0.1085, 0.826, 0.4931], ["Al", 0.9268, 0.2887, 0.3598], ["Al", 0.7188, 0.6552, 0.2469], ["O", 0.3033, 0.2919, 0.4184], ["O", 0.6542, 0.3847, 0.1046], ["O", 0.0125, 0.0475, 0.6053], ["O", 0.1925, 0.0863, 0.8404], ["O", 0.0535, 0.3153, 0.4652], ["Al", 0.5303, 0.0159, 0.2706], ["La", 0.6667, 0.8212, 0.5059], ["O", 0.7651, 0.3045, 0.8602], ["O", 0.2541, 0.4581, 0.3012], ["O", 0.899, 0.2351, 0.6862], ["O", 0.7579, 0.01, 0.5572], ["O", 0.5721, 0.6255, 0.8783], ["O", 0.6862, 0.377, 0.6274], ["O", 0.3673, 0.6788, 0.1658], ["La", 0.2574, 0.8553, 0.1037], ["O", 0.584, 0.7224, 0.3098], ["O", 0.1671, 0.5395, 0.0176], ["Al", 0.8086, 0.351, 0.7116], ["Al", 0.3132, 0.2058, 0.1023], ["Al", 0.3404, 0.0664, 0.8812], ["O", 0.8727, 0.842, 0.4022], ["O", 0.0695, 0.7402, 0.9581], ["O", 0.4121, 0.4724, 0.0179], ["O", 0.821, 0.3902, 0.4283], ["O", 0.2365, 0.0672, 0.1144], ["O", 0.9101, 0.8311, 0.6464], ["Al", 0.0034, 0.1996, 0.5678], ["Al", 0.4273, 0.5958, 0.9234], ["Al", 0.3799, 0.7421, 0.5334], ["Al", 0.5108, 0.7463, 0.176], ["O", 0.5864, 0.7986, 0.045], ["O", 0.6557, 0.8522, 0.7151], ["O", 0.4909, 0.633, 0.5305], ["La", 0.4858, 0.4551, 0.6558], ["O", 0.031, 0.9175, 0.1969], ["O", 0.4171, 0.2978, 0.1871], ["O", 0.7834, 0.7931, 0.9046], ["O", 0.3898, 0.9484, 0.9658], ["O", 0.1227, 0.5842, 0.7778], ["O", 0.8995, 0.1595, 0.4364], ["O", 0.3002, 0.7739, 0.6615], ["Al", 0.5515, 0.5735, 0.3988], ["Al", 0.1819, 0.6472, 0.9092], ["Al", 0.3987, 0.3752, 0.3263], ["Al", 0.2209, 0.4732, 0.74], ["O", 0.3261, 0.7133, 0.9342], ["O", 0.1461, 0.6964, 0.2492], ["O", 0.1427, 0.2347, 0.6605], ["O", 0.2138, 0.3616, 0.8491], ["O", 0.832, 0.5312, 0.2451], ["O", 0.7087, 0.6024, 0.4077], ["O", 0.619, 0.6084, 0.1218], ["Al", 0.1874, 0.802, 0.3674], ["Al", 0.2559, 0.4189, 0.9918], ["O", 0.9398, 0.6267, 0.4954], ["O", 0.0321, 0.3473, 0.2476], ["Al", 0.8682, 0.1735, 0.8674], ["La", 0.4613, 0.8322, 0.7824], ["Al", 0.7987, 0.3933, 0.1666], ["Al", 0.2775, 0.0831, 0.3719], ["La", 0.1939, 0.9633, 0.6494], ["La", 0.927, 0.6841, 0.7928], ["O", 0.9132, 0.3973, 0.0534], ["O", 0.1956, 0.3038, 0.0739]]}, "run_times": ["r²SCAN and HSE06 on the channel's crystal in our DFT code (8 atoms): 44 s on 16 vCPUs (Intel Xeon).", "melt and quench of the insulator on the channel with PET-MAD, 10 runs (244 atoms): 980 to 1,365 s each on 16 vCPUs (AMD EPYC).", "r²SCAN relaxation of the stack in our DFT code, 10 runs (244 atoms): 279 to 849 s each on 16 vCPUs (AMD EPYC, Intel Xeon).", "melt, quench and vibrations of the glass with PET-MAD, on its energy's gradient, 6 runs (115 atoms): 4,424 to 4,764 s each on 4 vCPUs (AMD EPYC).", "r²SCAN relaxation of the glass in our DFT code, 6 runs (115 atoms): 152 to 346 s each on 16 vCPUs (Intel Xeon).", "levels of the glass in our DFT code, once with HSE06 and twice with dielectric-dependent PBE0, 6 runs (115 atoms): 181 to 581 s each on 16 vCPUs (AMD EPYC, Intel Xeon)."]}